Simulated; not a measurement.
{"formula": "Li6PS5I", "space_group": "Cc", "property": "electric field gradients and quadrupole couplings", "method": {"name": "r²SCAN", "program": "dft", "known_error": "In our tests on 74 crystals, 83 quadrupole couplings of various elements lay typically 10% from the measured ones, and within 25% four times in five, though small ones can be far off."}, "notes": ["The gradients are for atoms at rest. Vzz is the tensor's principal value of largest size. A coupling is the size of eQVzz/h, for the isotope's tabulated quadrupole moment Q (Stone, IAEA, INDC(NDS)-0833, 2021). A site's number counts its element's sites in the structure's order.", "Spin–orbit coupling is left out, which can move the gradients at and beside I. In our tests it moved some heavy elements' by next to nothing, and Bi's in Bi₂Se₃ by over half.", "The remaining notes are on the crystal's structure and ground state.", "The gap in r²SCAN is typically 20 to 30% too narrow, by our tests."], "caution": "Some of these results are doubtful; see the notes after them.", "structure": {"cell": {"a": 12.497, "b": 7.227, "c": 12.294, "beta": 109.38}, "sites": [["Li", "4a", 0.0223, -0.0108, 0.001], ["Li", "4a", 0, 0.4906, 0.5], ["Li", "4a", 0.194, 0.0618, 0.2673], ["Li", "4a", 0.1922, 0.4533, 0.2646], ["Li", "4a", 0.2048, 0.3162, 0.0106], ["Li", "4a", 0.4194, 0.2504, 0.6729], ["P", "4a", 0.4572, 0.2546, 0.2397], ["S", "4a", 0.0841, 0.2554, 0.1168], ["S", "4a", 0.1314, 0.2433, 0.8025], ["S", "4a", 0.3973, 0.0197, 0.2933], ["S", "4a", 0.3981, 0.4864, 0.2972], ["S", "4a", 0.405, 0.2591, 0.063], ["I", "4a", 0.2015, 0.266, 0.4827]], "relaxed_in": "r²SCAN", "starting_structure": "a calculated one from the Materials Project"}, "values": {"sites": {"Li1": {"Vzz_1e21_V_per_m2": -0.127, "asymmetry": 0.71, "isotope": "7Li", "quadrupole_coupling_size_MHz": 0.123, "highest_NQR_line_MHz": 0.067}, "Li2": {"Vzz_1e21_V_per_m2": 0.163, "asymmetry": 0.65, "isotope": "7Li", "quadrupole_coupling_size_MHz": 0.157, "highest_NQR_line_MHz": 0.084}, "Li3": {"Vzz_1e21_V_per_m2": 0.14, "asymmetry": 0.73, "isotope": "7Li", "quadrupole_coupling_size_MHz": 0.135, "highest_NQR_line_MHz": 0.073}, "Li4": {"Vzz_1e21_V_per_m2": 0.142, "asymmetry": 0.8, "isotope": "7Li", "quadrupole_coupling_size_MHz": 0.137, "highest_NQR_line_MHz": 0.075}, "Li5": {"Vzz_1e21_V_per_m2": 0.156, "asymmetry": 0.95, "isotope": "7Li", "quadrupole_coupling_size_MHz": 0.151, "highest_NQR_line_MHz": 0.086}, "Li6": {"Vzz_1e21_V_per_m2": -0.113, "asymmetry": 0.8, "isotope": "7Li", "quadrupole_coupling_size_MHz": 0.109, "highest_NQR_line_MHz": 0.06}, "P": {"Vzz_1e21_V_per_m2": 0.3, "asymmetry": 0.59}, "S1": {"Vzz_1e21_V_per_m2": 0.31, "asymmetry": 0.96, "isotope": "33S", "quadrupole_coupling_size_MHz": 0.521, "highest_NQR_line_MHz": 0.298}, "S2": {"Vzz_1e21_V_per_m2": 19.8, "asymmetry": 0.05, "isotope": "33S", "quadrupole_coupling_size_MHz": 33.2, "highest_NQR_line_MHz": 16.6}, "S3": {"Vzz_1e21_V_per_m2": 20.1, "asymmetry": 0.01, "isotope": "33S", "quadrupole_coupling_size_MHz": 33.7, "highest_NQR_line_MHz": 16.8}, "S4": {"Vzz_1e21_V_per_m2": 19.9, "asymmetry": 0.02, "isotope": "33S", "quadrupole_coupling_size_MHz": 33.5, "highest_NQR_line_MHz": 16.7}, "S5": {"Vzz_1e21_V_per_m2": 19.8, "asymmetry": 0.06, "isotope": "33S", "quadrupole_coupling_size_MHz": 33.2, "highest_NQR_line_MHz": 16.6}, "I": {"Vzz_1e21_V_per_m2": -1.98, "asymmetry": 0.97, "isotope": "127I", "quadrupole_coupling_size_MHz": 32.9, "highest_NQR_line_MHz": 8.75}}}, "ground_state": {"method": "r²SCAN", "program": "dft", "energy_above_hull_meV_per_atom": 0, "magnetic_order": "none"}, "notes_on_the_results": {"notes": ["By Löwdin's projections, I's p orbital along the axis of Vzz holds 1.89 electrons, and the two across it 1.88 each on average. These counts move charge from anions to cations, so they compare only between sites with like neighbours, and to about 0.03 electron. In our tests an imbalance of under 0.2 electron followed the gradient poorly.", "Where the asymmetry is near 1, Vzz's sign and axis say little.", "The remaining notes are on the crystal's structure and ground state.", "The competing phase LiI in space group P6_3mc has its ions in tetrahedra, and isn't the usual form, which is rock salt.", "Learned potentials relaxed some other structures of this formula and put them higher, and DFT didn't calculate them, so one may still be lower."]}, "run_times": {"this_property": ["r²SCAN single point with electric field gradients (26 atoms, 75 k-points): 9 s on 16 vCPUs (AMD EPYC).", "r²SCAN single point (26 atoms, 75 k-points): 18 s on 16 vCPUs (AMD EPYC).", "Together these used 7.2 vCPU-minutes."]}}